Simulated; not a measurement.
{"formula": "YCr6Ge6", "space_group": "Amm2", "property": "vacancy", "of": {"defect": "Ge vacancy", "site": ["Ge", "4e", 0.5, 0.1647, 0.5145], "charge": 0}, "method": {"name": "r²SCAN supercell, relaxed in a fixed cell", "program": "dft", "known_error": "In 25 pure metals the vacancy's energy was 0.3 eV from the measured one on average and up to 1.1 eV off; no alloy or metallic compound was checked, and of magnetic compounds only two oxides, whose O vacancies were 0.3 and 0.9 eV too high."}, "notes": ["It is in an antiferromagnetic supercell of 52 atoms that repeats every 9.8 Å.", "In the compound the chemical potential of Ge is at most its element's, and wherever it is lower, the vacancy costs less by as much.", "An element's sites are numbered in the order in which the structure lists them.", "The remaining notes are on the crystal's structure and ground state.", "r²SCAN can give a metal moments that are too large, or that the real one lacks, and can choose the wrong order.", "r²SCAN's large moments on Cr made several metals' volumes over 5% too large in our tests."], "caution": "The crystal's structure or ground state is in some doubt; see the notes after the results.", "values": {"formation_energy_with_its_atom_put_in_its_element_eV": 1.91, "the_same_with_no_atom_moved_eV": 2.01, "element_as": "Ge (space group Fd-3m)", "change_of_net_moment_muB": 0.8}, "structure": {"cell": {"a": 8.286, "b": 9.376, "c": 5.295}, "sites": [["Y", "2a", 0, 0, 0], ["Cr", "4c", 0.253, 0, 0.4798], ["Cr", "8f", 0.2508, 0.2437, 0.2621], ["Ge", "4c", 0.3473, 0, 0.9801], ["Ge", "4d", 0, 0.1619, 0.5073], ["Ge", "4e", 0.5, 0.1647, 0.5145]], "relaxed_in": "r²SCAN", "starting_structure": "a calculated one from the Materials Project"}, "ground_state": {"method": "r²SCAN", "program": "dft", "energy_above_hull_meV_per_atom": 0, "magnetic_order": "antiferromagnetic"}, "notes_on_the_results": {"notes": ["Of the sites that DFT relaxed, the cheapest is Ge3.", "Relaxing moves the nearest atoms: 6 Cr by 0.02 Å inwards on average.", "A learned potential (PET-OMat) gave DFT its first guesses, and found no other low minimum by pushing the atoms around this vacancy. Also relaxed: Ge2, 0.16 eV higher (its largest move is Ge's 0.11 Å); Ge1, 0.18 eV higher (its largest move is Y's 0.22 Å). That comparison is only on the relaxation's coarser k-points.", "The remaining notes are on the crystal's structure and ground state.", "The crystal's relaxation began in space group P6/mmm with 13 atoms in the primitive cell, and didn't keep that symmetry.", "A non-collinear magnetic order, of which none was calculated, is likely to be lower."]}, "run_times": {"this_property": ["The learned potential PET-OMat, relaxations of a supercell with a vacancy (51 atoms, 3 defect positions): 31 s on 16 vCPUs (AMD EPYC).", "r²SCAN relaxation in a fixed cell, 4 runs (3×3×3 k-mesh, spin-polarised): from 96 s (51 atoms, 6 steps) to 4.8 min (51 atoms, 7 steps) on 16 vCPUs, summing to 13 min.", "r²SCAN single point, 6 runs (spin-polarised): from 17 s (26 atoms, 54 k-points) to 8.8 min (51 atoms, 180 k-points) on 16 vCPUs, summing to 16 min.", "Together these used 7.6 vCPU-hours.", "Its runs, timed or not, include those on the perfect crystal, but not any shared ones behind its element's energy."]}}